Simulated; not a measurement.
{"formula": "Ba4SrInGa5", "space_group": "P-6m2", "property": "relaxed structure and formation energy", "method": {"name": "r²SCAN", "program": "dft", "known_error": "On alloys and other crystals with few anions or none in our tests, it missed measured formation enthalpies by 0.05 eV per atom and volumes by 1.5% on average. Its competing phases and elements may have used any of our builds. Put on one zero, their energies agreed within 0.13 meV per atom in nine of ten, but about one magnetic run in fifty ended in another state."}, "notes": ["A learned potential took the relaxation's first steps, and DFT finished it. No distortion of lower symmetry was looked for, except any that an order of spins or orbitals brings, so the crystal may be unstable against one.", "The hull is built from a list of measured and predicted phases of these elements, in the same method. Most of those were relaxed by a learned potential and then loosely by DFT, which in a few left the potential's cell as it was.", "The states at the Fermi level are averaged over about 0.1 eV.", "A label such as Ba1 counts that element's sites, in the structure's order.", "Our list of phases has no other structure of this formula, so none was compared."], "structure": {"cell": {"a": 6.094, "c": 10.704}, "sites": [["Ba", "2g", 0, 0, 0.332], ["Ba", "2h", "1/3", "2/3", 0.2], ["Sr", "1e", "2/3", "1/3", 0], ["In", "1a", 0, 0, 0], ["Ga", "2i", "2/3", "1/3", 0.3404], ["Ga", "3k", 0.4766, 0.5234, 0.5]], "relaxed_in": "r²SCAN", "before_relaxation": {"source": "a calculated one from the Open Quantum Materials Database", "space_group": "P-6m2", "cell": {"a": 6.048, "c": 10.9}, "sites": [["Ba", "2g", 0, 0, 0.3297], ["Ba", "2h", "1/3", "2/3", 0.2015], ["Sr", "1e", "2/3", "1/3", 0], ["In", "1a", 0, 0, 0], ["Ga", "2i", "2/3", "1/3", 0.3214], ["Ga", "3k", 0.4871, 0.5129, 0.5]]}}, "values": {"formation_energy_eV_per_atom": -0.518, "energy_above_hull_meV_per_atom": 18, "cohesive_energy_eV_per_atom": 2.93, "band_gap_eV": 0.0, "states_at_fermi_level_per_eV_per_atom": 0.45, "unenhanced_sommerfeld_coefficient_mJ_per_K2_per_mol_of_atoms": 1.06, "density_g_per_cm3": 5.31, "volume_Å3_per_atom": 31.3, "magnetic_order": "none", "dimensions_of_bonding": 3, "is_polar": false, "nearest_neighbours_Å": {"Ga–Ga": 2.62, "Ba–Ga": 3.52, "Sr–In": 3.52}, "neighbours": {"Ba1": "9 Ga (3 at 3.52 and 6 at 3.55 Å), 1 In at 3.55 Å and 4 Ba (1 at 3.60 and 3 at 3.79 Å)", "Ba2": "6 Ga (3 at 3.55 and 3 at 3.83 Å), 4 Ba (3 at 3.79 and 1 at 4.28 Å), 3 Sr at 4.12 Å and 3 In at 4.12 Å", "Sr": "3 In at 3.52 Å, 2 Ga at 3.64 Å and 6 Ba at 4.12 Å", "In": "3 Sr at 3.52 Å and 8 Ba (2 at 3.55 and 6 at 4.12 Å)", "Ga1": "3 Ga at 2.63 Å, 6 Ba (3 at 3.52 and 3 at 3.83 Å) and 1 Sr at 3.64 Å [1 more Ga at 3.42 Å]", "Ga2": "4 Ga (2 at 2.62 and 2 at 2.63 Å) and 6 Ba at 3.55 Å [2 more Ga at 3.47 Å]"}, "lowest_mixture_of_other_formulas": [{"formula": "Ba8Ga7", "space_group": "P2_13", "share_of_atoms": 0.315, "formation_energy_eV_per_atom": -0.468, "structure_is_from": "the Materials Project"}, {"formula": "SrGa2", "space_group": "P6/mmm", "share_of_atoms": 0.273, "formation_energy_eV_per_atom": -0.602, "structure_is_from": "the Materials Project"}, {"formula": "Ba5Ga6", "space_group": "P6_3/mcm", "share_of_atoms": 0.231, "formation_energy_eV_per_atom": -0.515, "structure_is_from": "the Materials Project"}, {"formula": "BaIn", "space_group": "Cmcm", "share_of_atoms": 0.182, "formation_energy_eV_per_atom": -0.579, "structure_is_from": "the Materials Project"}], "energy_above_that_mixture_meV_per_atom": 18}, "notes_on_the_results": {"notes": ["The formation energy is relative to bcc Ba, fcc Sr (ferromagnetic in r²SCAN, unlike the real metal; the moments lower that metal by about 8 meV per Sr atom), tetragonal In and α-Ga.", "No moments survive from a start with parallel spins."]}, "run_times": {"relaxation_and_ground_state": ["The learned potential PET-MAD, first guess at the structure, which DFT may not use (11 atoms): 17 s on 4 vCPUs (AMD EPYC).", "r²SCAN single point, 4 runs (11 atoms): from 14 s (144 k-points, light settings) to 26 s (144 k-points, spin-polarised, light settings) on 4 vCPUs (AMD EPYC), summing to 88 s.", "r²SCAN relaxation (11 atoms, 196 k-points, 7 steps): 16 s on 16 vCPUs (AMD EPYC).", "r²SCAN single point with band energies (11 atoms, 196 k-points, bands at 84 k-points): 19 s on 16 vCPUs (AMD EPYC).", "Together these used 16 vCPU-minutes."]}}